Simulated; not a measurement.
{"formula": "CuMnScSe3", "space_group": "P2_1/m", "property": "effective masses", "method": {"name": "r²SCAN without spin–orbit coupling or phonons, as the bare bands' conductivity masses, averaged over each edge's carriers at 300 K", "program": "The DFT code and BoltzTraP2 26.3.1", "known_error": "We have no test on magnets, whose masses depend strongly on the functional."}, "notes": ["A carrier's mass is the harmonic mean over directions.", "The distance to the next band is the least at one k-point, among the states within 0.1 eV of the edge.", "The moments are held in their order, which a real crystal may have lost at 300 K. Another order, even of nearly the same energy, can halve or double a heavy mass.", "Values are capped at 50 mₑ. A heavier mass is only rough, and the interpolation's noise can make it far too light.", "The remaining notes are on the crystal's structure and ground state.", "r²SCAN can choose the wrong magnetic order, or give one to a crystal that really has none."], "caution": "Some of these results are doubtful; see the notes after them.", "structure": {"cell": {"a": 7.372, "b": 3.735, "c": 8.959, "beta": 101.43}, "sites": [["Cu", "2e", 0.0841, 0.25, 0.0794], ["Mn", "2e", 0.2035, 0.25, 0.7816], ["Sc", "2e", 0.6759, 0.25, 0.6745], ["Se", "2e", 0.069, 0.25, 0.3441], ["Se", "2e", 0.5955, 0.25, 0.3538], ["Se", "2e", 0.7269, 0.25, 0.9834]], "relaxed_in": "r²SCAN", "starting_structure": "a calculated one from the Open Quantum Materials Database"}, "values": {"electron_mass_mₑ": 0.6, "electron_masses_by_direction_mₑ": {"along b": 0.4, "at 2° from a": 0.46, "at 2° from the normal to the ab plane": 2.5}, "electron_density_of_states_mass_mₑ": 0.7, "effective_density_of_conduction_states_at_300_K_per_cm3": 1.5e+19, "distance_to_the_next_conduction_band_of_its_spin_eV": 0.17, "hole_mass_mₑ": 0.91, "hole_masses_by_direction_mₑ": {"along b": 0.31, "at 4° from c": 14, "at 4° from the normal to the bc plane": "over 50"}, "hole_density_of_states_mass_mₑ": 2.4, "effective_density_of_valence_states_at_300_K_per_cm3": 9.2e+19, "distance_to_the_next_valence_band_of_its_spin_eV": 0.24}, "ground_state": {"method": "r²SCAN", "program": "dft", "energy_above_hull_meV_per_atom": 81, "magnetic_order": "antiferromagnetic"}, "notes_on_the_results": {"notes": ["Holes: 0.31 mₑ along b, 13.9 at 4° from c and 52 at 4° from the normal to the bc plane, with a harmonic mean of 0.91. Their density-of-states mass, with all bands and valleys, is 2.37 mₑ. At the edge's own wavevector, the next band of its spin lies 0.35 eV lower. Among the states within 0.1 eV of the edge, that vertical distance falls to about 0.24 eV.", "The gap of these bands, 0.48 eV, is well under HSE06's, 1.16, but HSE06 can overstate the gaps of such compounds, so either may be the nearer.", "The real crystal may be a metal, without these band edges.", "The magnetic cell is twice as large as the crystal's primitive cell. That folds the bands, so the next band can be the same one, brought from another wavevector.", "The remaining notes are on the crystal's structure and ground state.", "Without a U, the gap in r²SCAN of a compound with moments on an open d shell can be several times too narrow."]}, "run_times": {"this_property": ["r²SCAN single point with band energies, 6 runs (24 atoms, 96 k-points, spin-polarised): from 40 s (bands at 39 k-points) to 2.7 min (bands at 320 k-points) on 16 vCPUs (AMD EPYC), summing to 9.7 min.", "BoltzTraP2, band interpolation and Boltzmann transport (24 atoms, 10 bands, 416 irreducible k-points): 29 s on 4 vCPUs (AMD EPYC).", "Together these used 2.6 vCPU-hours."]}}